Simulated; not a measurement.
{"formula": "C5H6Br2N2", "space_group": "Cmce", "property": "band gap under pressure", "method": {"name": "r²SCAN+rVV10, from cells of slightly less and more volume with the shape and atoms relaxed, at 0 K", "program": "dft", "known_error": "In our tests of r²SCAN on nine mostly stiff crystals without moments, the gap's dE/d ln V was on average 1.0 eV from the measured one and its dE/dP 7 meV per GPa, though a soft crystal's error per GPa can be many times that."}, "notes": ["Its molecules, chains or layers are only weakly bound to one another, so the modulus, and any slope per GPa, is rough.", "The remaining notes are on the crystal's structure and ground state.", "In a crystal of molecules, the gap in r²SCAN+rVV10 was typically 35 to 45% narrower than by G₀W₀ in our tests."], "caution": "Some of these results are doubtful; see the notes after them.", "values": {"gap_slope_with_pressure_meV_per_GPa": -19.6, "gap_slope_with_log_volume_eV": 0.26, "least_direct_gap_slope_with_log_volume_eV": 0.22, "hydrostatic_bulk_modulus_GPa": 13.3}, "structure": {"cell": {"a": 6.678, "b": 11.528, "c": 19.419}, "sites": [["C", "8f", 0, 0.1108, 0.0759], ["C", "8f", 0, 0.151, 0.1445], ["C", "8f", 0, 0.1555, 0.6031], ["C", "8f", 0, 0.1896, 0.0231], ["C", "8f", 0, 0.1904, 0.536], ["H", "8f", 0, -0.0052, 0.1936], ["H", "8f", 0, 0.0181, 0.0676], ["H", "8f", 0, 0.1185, 0.247], ["H", "8f", 0, 0.1281, 0.4945], ["H", "8f", 0, 0.1618, 0.9697], ["H", "8f", 0, 0.2045, 0.7055], ["N", "8f", 0, 0.0826, 0.1993], ["N", "8f", 0, 0.2326, 0.655], ["Br", "8f", 0, -0.0016, 0.6283], ["Br", "8f", 0, 0.2109, 0.8266]], "relaxed_in": "r²SCAN+rVV10", "starting_structure": "a measured one from the Crystallography Open Database"}, "ground_state": {"method": "r²SCAN+rVV10", "program": "dft", "energy_above_hull_meV_per_atom": 218, "band_gap_eV": 3.04, "magnetic_order": "none"}, "notes_on_the_results": {"notes": ["With 2% less and more volume (steps of 0.02 in ln V), and the shape and atoms relaxed, the pressure changes by +0.29 and −0.25 GPa, which is a bulk modulus of 13.3 GPa. Each 1% of volume changes a by 0.59%, b by 0.13% and c by 0.29%.", "The r²SCAN+rVV10 gap changes by −7 meV when squeezed and by +4 meV when stretched, so dE/d ln V is 0.26 eV and dE/dP is −19.6 meV per GPa.", "The least direct gap changes by −6 meV when squeezed and by +3 meV when stretched, so its dE/d ln V is 0.22 eV and its dE/dP is −16.5 meV per GPa. The two sides differ, so that slope is rough.", "A slope of under 1 eV in the volume is within the method's error, so even its sign is unsure."]}, "run_times": {"this_property": ["r²SCAN+rVV10 relaxation in a fixed cell, 6 runs (60 atoms, 48 k-points): from 24 s (2 steps) to 66 s (6 steps) on 16 vCPUs, summing to 4.3 min.", "r²SCAN+rVV10 single point with band energies, 3 runs (60 atoms, 12 k-points): from 17 s (bands at 25 k-points) to 19 s (bands at 27 k-points) on 16 vCPUs (Intel Xeon), summing to 54 s.", "Together these used 83 vCPU-minutes."]}}